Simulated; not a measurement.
{"formula": "Ca4Al6O12Te", "space_group": "I-43m", "property": "vacancy", "of": {"defect": "Te vacancy", "charge": 0}, "method": {"name": "r²SCAN supercell, relaxed in a fixed cell", "program": "dft", "known_error": "In 25 pure metals the vacancy's energy was 0.3 eV from the measured one on average and up to 1.1 eV off, and five vacancies other than O's in compounds with a gap were 0.2 to 1.1 eV too low; no alloy or metallic compound was checked, and of magnetic compounds only two oxides, whose O vacancies were 0.3 and 0.9 eV too high."}, "notes": ["It is in a supercell of 92 atoms that repeats every 13.0 Å.", "In the compound the chemical potential of Te is at most its element's, and wherever it is lower, the vacancy costs less by as much.", "Only the neutral defect was calculated, though in a crystal with a gap a charged one may cost less.", "The values leave out spin–orbit coupling.", "The remaining notes are on the crystal's structure and ground state.", "The gap in r²SCAN is typically 20 to 30% too narrow, by our tests.", "With spin–orbit coupling a gap in r²SCAN is usually too narrow, so it needn't be nearer the real one than the gap without."], "caution": "Some of these results are doubtful; see the notes after them.", "structure": {"cell": {"a": 9.161}, "sites": [["Ca", "8c", 0.1968, 0.1968, 0.1968], ["Al", "12d", 0.25, 0.5, 0], ["O", "24g", 0.1504, 0.1504, 0.4371], ["Te", "2a", 0, 0, 0]], "relaxed_in": "r²SCAN", "starting_structure": "a calculated one from the Materials Project"}, "values": {"formation_energy_with_its_atom_put_in_its_element_eV": 4.46, "the_same_with_no_atom_moved_eV": 4.51, "element_as": "trigonal Te (space group P3_121)", "change_of_net_moment_muB": 0.0}, "ground_state": {"method": "r²SCAN", "program": "dft", "energy_above_hull_meV_per_atom": 0, "magnetic_order": "none"}, "notes_on_the_results": {"notes": ["Relaxing moves the nearest atoms: 4 Ca by 0.09 Å inwards.", "The crystal's gap in r²SCAN is 3.67 eV, and the vacancy leaves 2.0 electrons in it, about 2.4 eV above the valence band.", "A learned potential (PET-OMat) finds the crystal itself ready to distort, which may be its own error, so DFT started from the undistorted crystal. Other minima weren't looked for, and one may be lower."]}, "run_times": {"this_property": ["The learned potential PET-OMat, relaxations of a supercell with a vacancy (91 atoms, 1 defect position): 2.2 min on 16 vCPUs (AMD EPYC).", "r²SCAN relaxation in a fixed cell, 2 runs (4 k-points, 5 steps): 13 s (92 atoms) and 14 s (91 atoms) on 16 vCPUs (AMD EPYC).", "r²SCAN single point, 3 runs (91 atoms): from 14 s (16 k-points) to 17 s (4 k-points, spin-polarised) on 16 vCPUs (AMD EPYC), summing to 46 s.", "r²SCAN single point, 3 runs: from 10 s (23 atoms, 16 k-points) to 20 s (91 atoms, 4 k-points) on 4 vCPUs (AMD EPYC), summing to 43 s.", "Together these used 58 vCPU-minutes.", "Its runs, timed or not, include those on the perfect crystal, but not any shared ones behind its element's energy."]}}